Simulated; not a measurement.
{"step": "Mo(C6H6)2* → Mo(cyclo[CCHCHCHCHCH])(C6H6)* + H*", "covered_by": "O*, 8 in the cell, or 4.6 a nm²", "abbreviations": {"C6H6": "benzene, C6H6"}, "face": "Mo(110)", "about": "Part of a network of reactions for the thermal atomic layer deposition of Mo on itself. The slab was cut from the crystal at rev-vdW-DF2's lattice (a = 3.149 Å), and is 6.7 Å thick, with its lowest 50% of atoms held. In rev-vdW-DF2's tests of this slab with Cl, CO and an adatom, a finer k-mesh than the energies' moved an energy of adsorption by up to 0.03 eV (1.5%), a wider cell (where the site was the same) by 0.02 eV (0.8%), and more held layers by 0.02 eV (0.9%), where the percentages are of those energies' mean size. ", "method": "Plane-wave PAW DFT in our DFT code. rev-vdW-DF2 made the structures and vibrations, from starts that learned potentials proposed, and r²SCAN+rVV10, optB88-vdW and RPBE are single points on those structures. optB88-vdW is close kin to rev-vdW-DF2, so their agreement shows little. RPBE has no dispersion, so it binds large fragments too weakly, to the slab and to each other. A star marks what is adsorbed. Energies are electronic, with no zero-point energy unless they say so. PET-MAD ran with D3 dispersion. The slab is Mo100, with its lowest 50 atoms held, in a cell of 1.75 nm² by 27.5 Å, with a dipole correction. Its k-mesh is 2×2 shifted for structures and 3×3 for energies, which are extrapolated from a Gaussian smearing of 0.2 eV. Each energy had a search for lower electronic states. rev-vdW-DF2's also tested for a magnet, and the other methods have spin only where it found one. In a bond or a structure the slab's atoms are marked (s) and the layer's (l), and z is from the slab's highest atom under the layer alone. Atoms count as bonded within 1.22 times the sum of their covalent radii plus 0.1 Å, and hollows of different stacking aren't told apart. Wavenumbers are with the slab held still, so by the reduced mass the stretch of a bond to one of its atoms is too low, by up to about half where that atom is much the lighter. The layer is held still too, so the stretch of a heavy atom's bond to one of its light atoms can be several times too low. The layer's copies are spectators, and whatever the equation names is added to them. Every structure has that same count, which stay whole on the slab but are arranged anew, and its energy is taken against the layer alone, as its own search arranged it, which needn't be the lowest way. What is added can squeeze the spectators into the rest of a small cell, which can cost more than on a wide face at this coverage. Only a metal atom that is added, bare or in a complex, may bond to spectators, and not if one of its ligands is their like. Any other bond to one counts as another species, and so as another step. Whether such a layer would form, or last at a process's temperature, isn't tested here. Each reactant and product is at its lowest found, in a cell of its own with the whole layer. But Mo(C6H6)2* was sought by landing the free molecule, so a lower form may lie behind a barrier. A path may pass through such a form, and the values still count from the given one.", "the_layer_alone_in_rev-vdW-DF2": {"copies_by_their_bonds": {"O to 3 Mo": 8}}, "search": "The learned potential PET-MAD began 18 scans and 40 guesses with the bonds half made, tried tops in 64 further arrangements of the spectators, and refined the lowest. DFT tried 3 of its lowest paths, and a lower one may exist. Moves between sites, of the spectators too, are taken to be faster than the step.", "known_errors": ["Against 15 barriers of small molecules on Ru, Rh, Ir and NiAl, derived from measurements (three are those of functionals that match molecular beams, one of them RPBE), the mean absolute error was 0.41 eV (46% of the mean size) in rev-vdW-DF2, 0.50 (55%) in r²SCAN+rVV10, 0.35 (39%) in optB88-vdW and 0.16 (18%) in RPBE. On average rev-vdW-DF2 put the 7 from the gas 0.56 eV (77%) too low, the 5 splittings on the surface 0.29 eV (31%) too low and the 3 recombinations 0.28 eV (22%) too high. In rev-vdW-DF2, 29 differences between them of over 0.2 eV (0.87 on average) were 58% off, and 86% had the right sign. So rev-vdW-DF2 missed our pass mark (0.2 eV and 25%, with differences under 50% off and 85% right in sign). RPBE met it. Trends between faces are barely tested. No measured case had a halogen, a precursor or a large ligand, or was on Mo or a silicide.", "In all 26 whole reactions that were checked against tabulated enthalpies (of metal halides, carbonyls and RuO₄), all four methods put the way from the gaseous precursor to the film too far uphill, by a mean 1.6 to 1.9 eV a molecule (47% to 57% of the mean size). Their spread doesn't show this error, and how it's shared among the steps is unknown.", "That check is of clean faces. Among spectators only two values were checked, water's binding among O on Ru and CO's barrier to burning among O on Rh (with 0.44 of a layer, against the measured 0.5), and the mean absolute error was 0.18 eV (20% of the mean size) in rev-vdW-DF2, 0.33 (37%) in r²SCAN+rVV10, 0.18 (21%) in optB88-vdW and 0.27 (30%) in RPBE. These are too few for a pass.", "A lower arrangement may exist. A fragment that is no step's reactant has seldom had such a start.", "Of 161 random states and tops on covered faces, a search twice as long from another seed found one lower by over 0.1 eV for 29 (18%), by 1.12 eV at most, and only a higher one for 25. It found one for 1 of the 2 that had none.", "In 14 random cases with no spin in the narrower cells, VASP's r²SCAN+rVV10 gave the saddles' heights over their two ends within 0.008 eV of this program's on average (1.0% of their mean size), and 0.04 eV at worst."], "outcome": "The top is a saddle that was converged on DFT's forces, with a negative curvature along its mode. DFT relaxations from its two sides gave the structures before and after it. Those could stop at 0.05 eV/Å, so either may be a shelf and no true minimum.", "top_above_the_reactants_eV": {"covered": {"rev-vdW-DF2": 0.72, "r²SCAN+rVV10": 0.77, "optB88-vdW": 0.76, "RPBE": 0.78, "range": "0.06 eV, 8% of their mean size (0.05 eV without RPBE)"}, "clean": {"rev-vdW-DF2": 0.67, "r²SCAN+rVV10": 0.72, "optB88-vdW": 0.69, "RPBE": 0.71}}, "top_above_the_free_molecule_eV": {"covered": {"rev-vdW-DF2": -1.13, "r²SCAN+rVV10": -1.33, "optB88-vdW": -0.97, "RPBE": 0.86, "range": "2.19 eV, 204% of their mean size (0.36 eV without RPBE)", "signs": "differ, but only by RPBE's"}, "clean": {"rev-vdW-DF2": -1.34, "r²SCAN+rVV10": -1.53, "optB88-vdW": -1.17, "RPBE": 0.57}}, "rise_of_the_top_from_the_clean_face_eV": {"rev-vdW-DF2": 0.21, "r²SCAN+rVV10": 0.2, "optB88-vdW": 0.2, "RPBE": 0.3, "range": "0.10 eV, 44% of their mean size (0.01 eV without RPBE)", "signs": "agree"}, "rates": {"about": "By transition-state theory, at kT/h over the highest in free energy of the top and the two sides, with no tunnelling, diffusion or count of equivalent paths. Where two fragments meet, a constant is per site, and is to be multiplied by both coverages. The adsorbate's atoms vibrate harmonically on a rigid slab, with imaginary modes and those under 50 cm⁻¹ raised to that, which understates the entropy of what is loosely bound. They leave out the layer's own vibrations and the entropy of its arrangements. The products apart have no energy here, so no rise to them is counted.", "°C": [200, 300, 400], "forward": {"rev-vdW-DF2_zero_point_change_to_the_top_eV": -0.17, "rev-vdW-DF2_prefactor_over_the_top_at_300_°C_per_s": "1.0e+13", "log10_rate_constant_per_s": {"rev-vdW-DF2": [7.0, 8.1, 8.9], "r²SCAN+rVV10": [6.5, 7.7, 8.5], "optB88-vdW": [6.6, 7.8, 8.6], "RPBE": [6.3, 7.6, 8.4], "range": [0.7, 0.5, 0.5], "range_without_RPBE": [0.5, 0.4, 0.4]}}, "from_the_gas": {"about": "Of an ideal gas that is trapped at every collision, and then either leaves or takes this step, on 15 sites a nm². It assumes a free way to where the path begins, which may be a ready hole in the layer, so the real chance may be orders of magnitude lower.", "collisions_per_site_and_s_at_10_Pa": [5100.0, 4600.0, 4300.0], "log10_chance_per_collision_if_the_way_in_is_free": {"rev-vdW-DF2": [0.0, 0.0, 0.0], "r²SCAN+rVV10": [0.0, 0.0, 0.0], "optB88-vdW": [0.0, 0.0, 0.0], "RPBE": [-10.7, -9.3, -8.3], "range": [10.7, 9.3, 8.3], "range_without_RPBE": [0.0, 0.0, 0.0]}}}, "in_rev-vdW-DF2": {"apart": {"Mo(C6H6)2*": "C to 1 Mo (×5); C to 3 Mo"}, "along_the_path": {"before": {"eV_against_the_top_on_the_structures_mesh": -0.72, "parting_C12–H13_Å": 1.12, "bonded": "C to 1 Mo (×5); C to 3 Mo"}, "top": {"eV_against_the_top_on_the_structures_mesh": 0.0, "parting_C12–H13_Å": 1.65, "bonded": "C to 1 Mo (×5); C to 3 Mo; H to 1 Mo"}, "after": {"eV_against_the_top_on_the_structures_mesh": -0.85, "parting_C12–H13_Å": 2.66, "bonded": "C to 1 Mo (×5); C to 3 Mo; H to 3 Mo"}}, "at_the_top": {"bonds_to_the_slab_Å": {"C2–Mo(s)": [2.23], "C4–Mo(s)": [2.65], "C6–Mo(s)": [2.43], "C8–Mo(s)": [2.62], "C10–Mo(s)": [2.25], "C12–Mo(s)": [2.17, 2.42, 2.5], "H13–Mo(s)": [1.83]}, "own_bonds_Å": {"Mo1–C2": 2.23, "Mo1–C4": 2.31, "C2–C4": 1.46, "Mo1–C6": 2.31, "C4–C6": 1.46, "Mo1–C8": 2.3, "C6–C8": 1.46, "Mo1–C10": 2.23, "C8–C10": 1.46, "Mo1–C12": 2.54, "C2–C12": 1.5, "C10–C12": 1.5, "Mo1–C14": 2.25, "Mo1–C16": 2.29, "C14–C16": 1.42, "Mo1–C18": 2.26, "C16–C18": 1.42, "Mo1–C20": 2.26, "C18–C20": 1.44, "Mo1–C22": 2.29, "C20–C22": 1.42, "Mo1–C24": 2.26, "C14–C24": 1.43, "C22–C24": 1.42}, "bader_charge_e": -0.78, "bader_charges_e": {"Mo1": 1.13, "C2": -0.33, "C4": -0.21, "C6": -0.26, "C8": -0.21, "C10": -0.32, "C12": -0.41, "C14": -0.13, "C16": -0.1, "C18": -0.12, "C20": -0.13, "C22": -0.1, "C24": -0.12}, "work_function_eV": {"the_layer_alone": 5.01, "with_it": 4.01}, "wavenumbers_cm-1": "1091i 29 38 40 75 85 112 126 179 198 268 294 323 335 355 371 394 401 416 428 489 539 545 575 592 598 601 695 699 708 771 806 824 828 834 841 858 876 886 900 905 927 956 976 987 994 1036 1047 1102 1104 1119 1124 1209 1258 1289 1307 1340 1340 1369 1412 1415 1434 1460 1547 3004 3025 3036 3050 3065 3079 3082 3089 3094 3101 3102", "to_the_nearest_spectators_Å": ["H5–O(l) 2.69", "H3–O(l) 2.86", "H11–O(l) 3.01"], "structure_Å": "Mo1 0.00 0.00 3.90; C2 -1.03 -0.82 2.11; H3 -2.02 -1.24 2.30; C4 0.18 -1.62 2.27; H5 0.11 -2.68 2.55; C6 1.47 -0.95 2.39; H7 2.34 -1.52 2.73; C8 1.57 0.50 2.30; H9 2.50 0.98 2.59; C10 0.35 1.29 2.12; H11 0.34 2.36 2.35; C12 -0.86 0.58 1.58; H13 -2.35 1.28 1.69; C14 0.61 1.27 5.66; H15 1.31 2.10 5.69; C16 -0.78 1.50 5.44; H17 -1.13 2.51 5.23; C18 -1.68 0.42 5.36; H19 -2.73 0.60 5.10; C20 -1.22 -0.92 5.56; H21 -1.91 -1.76 5.50; C22 0.15 -1.15 5.88; H23 0.51 -2.17 6.01; C24 1.07 -0.07 5.89; H25 2.13 -0.26 6.05; Mo(s) -0.93 -1.17 -0.10; Mo(s) 1.82 -1.19 0.00; Mo(s) 0.85 1.35 -0.08; Mo(s) -1.97 1.42 -0.09; O(l) 1.19 -4.70 1.14; O(l) -4.06 -2.86 1.12; O(l) 1.40 4.89 1.11"}}, "doubts": ["The barrier to getting through the layer from the gas has no estimate here, and may be what limits this step."], "run_times": ["a search for a fragment's layers with the learned potential PET-MAD (137 atoms): 3,365 s on 16 vCPUs (AMD EPYC).", "anneals by molecular dynamics, and relaxations with a learned potential, and not DFT (108 atoms): 168 s on one shared H100.", "relaxations with a learned potential, and not DFT (108 atoms): 2 s on one shared H100.", "rev-vdW-DF2 relaxation of a slab in our DFT code, 4 runs (108 atoms): 84 to 111 s each on 16 vCPUs (AMD EPYC).", "rev-vdW-DF2 single point on a slab in our DFT code, with a search for lower electronic states, 2 runs (108 atoms): 61 to 362 s each on 16 vCPUs (AMD EPYC).", "a search for a fragment's poses with the learned potential PET-MAD (125 atoms): 539 s on 16 vCPUs (AMD EPYC).", "a search for a step's saddles with the learned potential PET-MAD, 2 runs (125 to 133 atoms): 1,010 to 1,697 s each on 16 vCPUs (AMD EPYC).", "a search for a fragment's poses among spectators with the learned potential PET-MAD (133 atoms): 545 s on 16 vCPUs (Intel Xeon).", "rev-vdW-DF2 search for a saddle and its ends in our DFT code, with the learned potential PET-MAD choosing the steps (133 atoms): 3,598 s on 16 vCPUs (Intel Xeon).", "a run of our DFT code that needed more memory, 2 runs (108 to 133 atoms): 223 to 294 s each on 16 vCPUs (AMD EPYC, Intel Xeon).", "rev-vdW-DF2 single point on a slab in our DFT code, with a search for lower electronic states, 2 runs (108 to 133 atoms): 267 to 574 s each on 32 vCPUs (AMD EPYC, Intel Xeon).", "r²SCAN+rVV10 single point on a slab in our DFT code, with a search for lower electronic states, 2 runs (108 to 133 atoms): 394 to 834 s each on 16 vCPUs (AMD EPYC, Intel Xeon).", "optB88-vdW single point on a slab in our DFT code, with a search for lower electronic states, 2 runs (108 to 133 atoms): 109 to 145 s each on 16 vCPUs (AMD EPYC).", "RPBE single point on a slab in our DFT code, with a search for lower electronic states, 2 runs (108 to 133 atoms): 138 to 147 s each on 16 vCPUs (AMD EPYC).", "rev-vdW-DF2 force constants of an adsorbate by finite differences in our DFT code, 5 runs (133 atoms): 1,262 to 2,500 s each on 16 vCPUs (AMD EPYC, Intel Xeon)."]}